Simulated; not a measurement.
{"fragment": "AlHF2", "formula": "AlHF2", "face": "IrAl(110)", "about": "Part of a network of reactions for the thermal atomic layer deposition of IrAl on itself. The slab was cut from the crystal at rev-vdW-DF2's lattice (a = 3.006 Å), and is 6.5 Å thick, with its lowest 50% of atoms held and Al and Ir outermost. In rev-vdW-DF2 it had the lowest surface energy, by only 1 to 3%, of 8 endings of 5 low-index faces that aren't polar, each in its smallest cell, at chemical potentials midway between those of the film's equilibria with its two neighbouring solids. In rev-vdW-DF2's tests of this slab with Cl, CO and an adatom, a finer k-mesh than the energies' moved an energy of adsorption by up to 0.04 eV (2.2%), a wider cell (where the site was the same) by 0.02 eV (1.0%), and more held layers by 0.08 eV (4.1%), where the percentages are of those energies' mean size.", "method": "Plane-wave PAW DFT. rev-vdW-DF2 made the structures and vibrations, from starts that learned potentials proposed, and r²SCAN+rVV10, optB88-vdW and RPBE are single points on those structures. optB88-vdW is close kin to rev-vdW-DF2, so their agreement shows little, and RPBE has no dispersion, so it binds large fragments too weakly. A star marks what is adsorbed. Each fragment is alone in its cell on a clean face, where a film that grows is crowded and rough. Energies are electronic, with no zero-point energy unless they say so. The slab is Al32Ir32, with its lowest 32 atoms held, in a cell of 1.02 nm² by 22.5 Å, with a dipole correction. Its k-mesh is 2×2 shifted for structures and 3×3 for energies, which are extrapolated from a Gaussian smearing of 0.2 eV. Each energy had a search for lower electronic states. rev-vdW-DF2's also tested for a magnet, and the other methods have spin only where it found one. Free molecules and solids were relaxed in rev-vdW-DF2 too, in cells and meshes of their own, and each method has one cutoff for them and the slab. Atoms count as bonded within 1.22 times the sum of their covalent radii plus 0.1 Å, and hollows of different stacking aren't told apart. Wavenumbers are with the slab held still, so by the reduced mass the stretch of a bond to one of its atoms is too low, by up to about half where that atom is much the lighter.", "search": "The learned potential PET-MAD relaxed 112 starts, which were made by docking it at random sites. It then tried 64 changes to the lowest. Another learned potential relaxed 144 more starts. DFT relaxed 7 of the proposed structures.", "known_errors": ["Against 9 binding energies of H, O and small molecules on Ru, Rh and Ir, derived from measurements, the mean absolute error was 0.33 eV (29% of the mean size) in rev-vdW-DF2, 0.49 (43%) in r²SCAN+rVV10, 0.33 (29%) in optB88-vdW and 0.29 (25%) in RPBE. In rev-vdW-DF2, all of them were too strong. RPBE's error is mostly that of NH₃ and two alkanes, which it binds too weakly or not at all. In rev-vdW-DF2, 7 differences between them of over 0.2 eV (0.61 on average) were 25% off, and 100% had the right sign. So rev-vdW-DF2 missed our pass mark (0.2 eV and 25%, with differences under 50% off and 85% right in sign). Trends between faces are barely tested. No measured case had a halogen, a precursor or a large ligand, or was on Mo or a compound.", "In all 26 whole reactions that were checked against tabulated enthalpies (of metal halides, carbonyls and RuO₄), all four methods put the way from the gaseous precursor to the film too far uphill, by a mean 1.6 to 1.9 eV a molecule (47% to 57% of the mean size). Their spread doesn't show this error, and how it's shared among the steps is unknown.", "A random 75 early fragments were searched again, about three times as hard and from another seed. In rev-vdW-DF2 that found a state over 0.1 eV lower (3% of a mean formation energy) in 6 of them, by at most 0.8 eV. The larger ones among them had had about 50 to 65 starts on PET-MAD, where later ones have 112."], "first_starts_that_became_something_else_on_PET-MAD": {"AlF2* + H*": 80}, "adsorption_energy_eV": {"reaction": "AlHF2(g) → AlHF2*", "rev-vdW-DF2": -3.04, "r²SCAN+rVV10": -3.53, "optB88-vdW": -2.98, "RPBE": -2.48, "range": "1.05 eV, 35% of their mean size (0.55 eV without RPBE)", "signs": "agree"}, "formation_energy_eV": {"reaction": "Al(solid) + 2 HF(g) → AlHF2* + 0.5 H2(g)", "rev-vdW-DF2": -5.25, "r²SCAN+rVV10": -5.7, "optB88-vdW": -5.47, "RPBE": -4.56, "range": "1.14 eV, 22% of their mean size (0.45 eV without RPBE)", "signs": "agree"}, "desorption": {"about": "Whole, by detailed balance with an ideal gas, assuming that every collision sticks with no barrier, on 15 sites a nm². It may react sooner. The adsorbate's atoms vibrate harmonically on a rigid slab, with imaginary modes and those under 50 cm⁻¹ raised to that, which understates the entropy of what is loosely bound.", "°C": [200, 300, 400], "rev-vdW-DF2_zero_point_change_on_adsorbing_eV": 0.04, "free_energy_of_adsorption_at_10_Pa_eV": {"rev-vdW-DF2": [-1.73, -1.48, -1.22], "r²SCAN+rVV10": [-2.22, -1.96, -1.71], "optB88-vdW": [-1.67, -1.41, -1.15], "RPBE": [-1.17, -0.91, -0.66]}, "log10_rate_constant_per_s": {"rev-vdW-DF2": [-14.5, -9.0, -5.2], "r²SCAN+rVV10": [-19.7, -13.3, -8.9], "optB88-vdW": [-13.8, -8.4, -4.7], "RPBE": [-8.5, -4.1, -1.0], "range": [11.2, 9.2, 7.9], "range_without_RPBE": [5.9, 4.9, 4.2]}}, "in_rev-vdW-DF2": {"bonded": "Al to 2 Al and 2 Ir; F to 1 Al; H to 1 Ir", "bonds_to_the_slab_Å": {"Al1–Ir(s)": [2.45, 2.61], "Al1–Al(s)": [2.72, 3.05], "F3–Al(s)": [1.93], "H4–Ir(s)": [1.64]}, "own_bonds_Å": {"Al1–F2": 1.66, "Al1–F3": 1.8}, "bader_charge_e": 0.29, "bader_charges_e": {"Al1": 2.31, "F2": -0.87, "F3": -0.94, "H4": -0.21}, "work_function_eV": {"clean": 5.22, "with_it": 5.7}, "d_band_centre_of_the_bonded_atoms_when_clean_eV": -1.69, "largest_move_of_a_slab_atom_Å": 0.23, "wavenumbers_cm-1": "87 96 153 190 205 250 290 330 533 682 830 1954", "poses_and_their_eV_above_it_on_the_structures_mesh": [["Al to 2 Al and 2 Ir; F to 1 Al; H to 1 Ir", 0.0], ["Al to 2 Al and 1 Ir; F to 1 Al (×2)", 0.96], ["Al to 2 Al and 1 Ir; F to 1 Al (×2)", 1.11], ["Al to 2 Al and 1 Ir; F to 1 Al; H to 1 Al", 1.21]], "structure_Å": "Al1 0.00 0.00 1.88; F2 -0.62 0.46 3.34; F3 1.54 -0.91 2.08; H4 1.16 1.69 1.52; Al(s) 1.83 -1.10 0.18; Al(s) -1.82 1.48 -0.07; Ir(s) 0.84 1.50 -0.08; Ir(s) -0.89 -0.99 -0.18"}, "notes_on_the_results": {"doubts": ["It is 0.96 eV higher in rev-vdW-DF2 in the lowest pose found with no bond past the usual limit."]}, "run_times": ["a search for a fragment's poses with the learned potential PET-MAD (68 atoms): 268 s on 16 vCPUs (AMD EPYC).", "relaxations with a learned potential, and not DFT (68 atoms): 14 s on one shared H100.", "rev-vdW-DF2 relaxation of a slab, 8 runs (64 to 68 atoms): 18 to 112 s each on 16 vCPUs (AMD EPYC, Intel Xeon).", "rev-vdW-DF2 single point on a slab, with a search for lower electronic states, 3 runs (64 to 68 atoms): 18 to 235 s each on 16 vCPUs (AMD EPYC).", "r²SCAN+rVV10 single point on a slab, with a search for lower electronic states, 2 runs (64 to 68 atoms): 67 to 78 s each on 16 vCPUs (AMD EPYC).", "optB88-vdW single point on a slab, with a search for lower electronic states, 2 runs (64 to 68 atoms): 24 to 95 s each on 16 vCPUs (AMD EPYC, Intel Xeon).", "RPBE single point on a slab, with a search for lower electronic states, 2 runs (64 to 68 atoms): 18 to 22 s each on 16 vCPUs (AMD EPYC).", "rev-vdW-DF2 force constants of an adsorbate by finite differences in the DFT code (68 atoms): 181 s on 16 vCPUs (AMD EPYC)."]}